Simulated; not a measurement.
{"film": "amorphous In–Ga–Zn oxide (In:Ga:Zn = 1:2:1)", "defect": "an oxygen vacancy", "method": "Plane-wave PAW DFT in VASP 6.6.1, with the potentials In_d, Ga_d_GW, Zn, O and H, at 450 eV, in a periodic amorphous cell of about 72 metal atoms, made self-consistent at the one k-point (¼, ¼, ¼). Each run begins with a rough one in PBEsol, which in a charged cell gives a BRMIX warning, as it starts from neutral atoms. Every run is a single point at a structure that r²SCAN relaxed in our DFT code, in a cell that a learned potential had quenched. A defect's structure is a minimum from a search about one site. It needn't be the lowest there, nor its charge the stable one. The cell has one defect for about 100 O, and a uniform background cancels any charge. Its O are matched to the perfect film's by the least movement, which also names any vacant site, and a distance from the defect is from the nearest of that site and its H. r²SCAN and LAK are meta-GGAs, and HSE06 is a screened hybrid. A shift is a core electron's binding energy, as XPS sees it, less its element's mean in the perfect cell. An initial-state shift has no hole, and is that of the depth of r²SCAN's 1s level, for the metals too. A shift with the hole comes from the cost in total energy of taking an electron from one atom's O 1s, In 3d, Ga 2p or Zn 2p shell and out of the cell, while the valence electrons relax, without spin, and the atoms and the other core electrons are held. That cost less the 1s level's depth is set against its mean over eight O, or two atoms of that metal, drawn at random from the perfect cell, and the difference is added to the initial-state shift. A defect's cell is aligned with the perfect one on the levels of the half of the atoms that lie furthest from the defect. The atoms described are any hydroxyl's O, the nearest metal to any H on metal and, where electrons are trapped, the nearby metal or pair of metals whose spheres gain most s electrons in r²SCAN. Beside an H, those must also match the metals that hold the electrons in our DFT code. If that leaves no O or no metal, the most changed one is added, which is that within 4 Å whose 1s level the defect moves most, up or down. In, Ga and Zn count as bonded to O within 2.65, 2.35 and 2.5 Å, and to H within 2.45, 2.2 and 2.25, and H to O within 1.3.", "film's_making": "The film is modelled by 8 cubic, periodic and stoichiometric cells of 171 atoms, with no surface and no hydrogen of their own. A learned potential cooled each from a melt, at 10 K/ps from 1,900 to 700 K, at no pressure. r²SCAN relaxed the cells to zero pressure, though a cube keeps a shear stress of about 1 GPa, and aged them: it put a vacancy (neutral, and +2) or a proton at each O, or a hydride beside each metal atom, relaxed, undid that and relaxed again, and kept any form that was over 0.04 eV lower with no O–O or metal–metal bond. A wider search can still find lower ones. A sputtered or ALD film isn't made so, and its structure may differ.", "known_errors": "An initial-state shift can have the wrong sign beside a defect: in our first 450 or so defects, r²SCAN's hole added 0.4 to 1.0 eV at a hydroxyl, and took 0.3 to 1.0 eV from a metal with trapped electrons, 0.2 ± 0.1 from a hydride's metal and 0.1 ± 0.2 from an O beside a vacancy. Beside a charged defect that was alone, with no free carriers, the shifts would be roughly 0.2 eV higher for each positive charge and lower for each negative one, which can be 100% of them, and that isn't added. The few drawn atoms leave the zero of the shifts with a hole unsure by about 0.04 eV, or 8% of a shift of 0.5 eV. In five defects' cells, a cutoff of 600 eV or four k-points moved r²SCAN's shifts by at most 0.01 eV, or 2% of their mean size. Between gases, such shifts were within about 5% of those of PySCF with all electrons, though each metal had only two or three gases. No larger cell was tried, and no second code has repeated a film.", "lab_check": "Against hydroxyls' measured O 1s shifts in eight crystalline hydroxides and oxyhydroxides, r²SCAN's were 14% (0.16 eV) off on average, mostly too small, which passes our bar of 25%. LAK's and HSE06's were 12% off. In amorphous InGaZnO₄, ZnGa₂O₄ and ZnAl₂O₄, seven separations of O 1s from a metal's line, less the same in that metal's own oxide, were 92% (0.23 eV) off in r²SCAN, which misses that bar, though the sources themselves scatter by 0.1 to 0.3 eV. The shifts of metal–metal bonds in GaSe and InSe had the right sign and were 33% too small, but are too few for a test. No shift at a vacancy or a hydride was checked.", "series": "XPS shifts: oxygen vacancies in amorphous In–Ga–Zn oxide (In:Ga:Zn = 1:2:1)", "cell": {"name": "cell 2, site 126", "atoms_with_no_defect": "In18 Ga36 Zn18 O99", "side_Å": 12.88, "film's_density_g/cm³": 5.66}, "charge": "+2", "metals_about_the_vacant_site_in_the_perfect_film": "In3", "atoms_within_4_Å_of_the_defect_or_described_below,_by_their_numbers_in_this_cell,_xyz_in_Å": "the vacant site: 0.00 0.00 0.00; O 79: 1.47 -1.33 -0.96; In 12: -0.44 2.26 0.11; In 16: 2.42 0.49 -0.10; O 162: -2.14 -0.75 -1.43; In 11: -0.51 -2.13 -1.62; O 117: 1.41 2.11 -1.16; O 83: 1.32 2.59 1.23; O 109: -2.00 1.99 1.47; O 130: -1.60 2.34 -1.55; Ga 38: -2.16 0.84 -2.41; O 136: -0.45 -3.42 -0.05; O 84: 2.97 0.21 1.84; O 123: -1.15 -0.53 3.66; Ga 23: 3.08 -1.50 -1.94; O 125: 3.25 0.37 -2.18", "about_this_form": ["The perfect film here is a lower form of the cell, to which the search for this defect led, though the drawn atoms are the first form's."], "atoms": [{"line": "O 1s of atom 117", "is": "the most changed O within 4 Å", "neighbours_(and_how_many_O_each_metal_has)": "Zn at 1.98 Å (5 O), Ga at 2.01 Å (5 O), In at 2.18 Å (5 O), In at 2.25 Å (5 O)", "from_the_defect_Å": 2.79, "in_the_perfect_film": "Zn at 1.89 Å (4 O), Ga at 1.90 Å (5 O), In at 2.26 Å (6 O), In at 2.29 Å (6 O)", "moved_from_there_Å": 0.17, "initial-state_shift_in_r²SCAN_eV": 0.52, "of_which_the_change_from_the_perfect_film_eV": 0.81, "shift_with_the_hole_eV": {"r²SCAN": 0.23, "LAK": 0.23, "HSE06": 0.26}}, {"line": "In 3d of atom 12", "is": "the most changed metal within 4 Å", "neighbours": "O at 2.03, 2.08, 2.12, 2.12 and 2.25 Å; nearest metal Ga at 3.00 Å", "from_the_defect_Å": 2.3, "in_the_perfect_film": "O at 2.06, 2.08, 2.10, 2.23, 2.25 and 2.26 Å; nearest metal In at 3.00 Å", "moved_from_there_Å": 0.26, "initial-state_shift_in_r²SCAN_eV": 0.04, "of_which_the_change_from_the_perfect_film_eV": 0.85, "shift_with_the_hole_eV": {"r²SCAN": 0.05, "LAK": 0.02, "HSE06": 0.08}}], "other_atoms_within_4_Å": {"columns": "the atom (and its neighbours), its distance from the defect in Å, its initial-state shift in r²SCAN, and the change in that from the perfect film, in eV", "rows": ["O 79 (In2Ga, was In3Ga) 2.20 0.42 0.51", "In 16 (5 O, was 6 O) 2.47 0.81 0.69", "O 162 (InGaZn) 2.69 0.69 0.57", "In 11 (5 O) 2.72 0.51 0.58", "O 83 (InGa2, was In2Ga2) 3.16 0.25 0.34", "O 109 (In2Ga) 3.18 0.01 0.31", "O 130 (InGaZn) 3.23 -0.24 0.35", "Ga 38 (4 O) 3.35 -0.06 0.24", "O 136 (In2Ga) 3.45 0.08 0.21", "O 84 (InGaZn) 3.50 -0.03 -0.07", "O 123 (Ga3) 3.87 0.63 0.01", "Ga 23 (4 O) 3.93 0.30 0.26", "O 125 (InGa2Zn, was InGa2) 3.94 0.15 0.00"]}, "initial-state_shifts_in_r²SCAN_of_the_cell's_98_O": {"mean_change_from_the_perfect_film_of_the_10_within_4_Å_eV": 0.3, "greatest_eV": {"here": 0.83, "at_the_same_sites_in_the_perfect_film": 0.75}, "number_over_+0.8_eV": {"here": 1, "at_the_same_sites_in_the_perfect_film": 0}}, "rough_addition_to_the_shifts_beside_the_defect_if_it_were_alone,_with_no_background_or_free_carriers,_as_a_point_charge_in_the_film's_calculated_static_permittivity_eV": 0.42, "mean_seconds_for_one_hole_on_16_vCPUs,_with_the_last_two_starting_from_r²SCAN's_orbitals": {"the start in PBEsol": 308, "r²SCAN": 500, "LAK": 590, "HSE06": 2842}, "run_times": ["r²SCAN ground state, with core levels and field gradients, in VASP, 2 runs (170 to 171 atoms): 654 to 792 s each on 16 vCPUs (AMD EPYC).", "single points with a core hole in r²SCAN, then LAK, then HSE06, in VASP, 2 runs (170 atoms): 4,217 to 4,268 s each on 16 vCPUs (AMD EPYC).", "LAK ground state, with core levels and field gradients, in VASP (170 atoms): 951 s on 16 vCPUs (AMD EPYC).", "HSE06 ground state, with core levels and field gradients, in VASP (170 atoms): 3,001 s on 16 vCPUs (Intel Xeon)."]}